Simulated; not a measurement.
{"formula": "TbN", "space_group": "Fm-3m", "property": "relaxed structure and ground state", "method": {"name": "r²SCAN+rVV10", "program": "our DFT code", "in_general": "The crystal is relaxed with density functional theory in our DFT code, a plane-wave PAW code, using r²SCAN+rVV10, with spin. That is r²SCAN, a meta-GGA functional, with the nonlocal rVV10 term for dispersion forces. DFT starts from a learned potential's guess (PET-MAD or PET-OMat) where that lies near the starting structure, and from the starting structure too where the guess goes far. A few collinear magnetic orders are tried wherever a moment survives, and the relaxation keeps the starting symmetry unless such an order lowers it. All this is at 0 K, for perfectly ordered crystals, without zero-point energy, spin–orbit coupling or a Hubbard U.", "caveats": ["Holding 4f in the core leaves false steps in formation energy. Beyond La's own error against measurement, our sesquioxides in plain r²SCAN are bound too weakly by 0.4 eV for each Pr, 0.25 for Nd and 0.1 for Sm, and too strongly by up to 0.1 for Tb to Er and 0.2 for Tm.", "The steps are smaller in alloys. The energy above competing phases mostly cancels these steps. A frozen 4f shell overstates the lanthanides' contraction. In our r²SCAN tests against measured cells, insulators' volumes were typically 2% too large with Pr or Nd and 1 to 2% too small with Dy to Tm, against 0.5% too large with Y, La or Lu.", "Our PAW files hold the 4f electrons of Tb in the core, as those of a trivalent ion, so its 4f moments and levels are left out unless a method treats that shell by name."]}, "notes": ["Tb is calculated as trivalent, with its 4f electrons held in the core, so their moment and levels are left out. Its PAW file is pslibrary's, regenerated by Quantum ESPRESSO 7.5's atomic code with an added f projector that was set by agreement with VASP.", "Holding 4f in the core leaves false steps in formation energy. Beyond La's own error against measurement, our sesquioxides in plain r²SCAN are bound too weakly by 0.4 eV for each Pr, 0.25 for Nd and 0.1 for Sm, and too strongly by up to 0.1 for Tb to Er and 0.2 for Tm. Gd's and Lu's, with 4f in the valence, are 0.15 and 0.2 too weak on that scale. The steps are smaller in alloys. The energy above competing phases mostly cancels these steps. A frozen 4f shell overstates the lanthanides' contraction. In our r²SCAN tests against measured cells, insulators' volumes were typically 2% too large with Pr or Nd and 1 to 2% too small with Dy to Tm, against 0.5% too large with Y, La or Lu."], "structure": {"cell": {"a": 4.912}, "sites": [["Tb", "4a", 0, 0, 0], ["N", "4b", 0.5, 0.5, 0.5]], "relaxed_in": "r²SCAN+rVV10", "starting_structure": "a measured one from the Crystallography Open Database", "before_relaxation": {"space_group": "Fm-3m", "cell": {"a": 4.933}, "sites": [["Tb", "4a", 0, 0, 0], ["N", "4b", 0.5, 0.5, 0.5]]}}, "values": {"volume_Å3_per_atom": 14.81, "density_g_per_cm3": 9.69, "band_gap_eV": 0.27, "least_direct_gap_eV": 0.58, "magnetic_order_without_4f_moments": "none"}, "measured": ["Measured at an unlisted temperature: a = 4.933 Å (Wyckoff, Crystal Structures, volume 1, 1963; COD 9008735). The relaxed volume is 1.3% smaller."], "notes_on_the_results": {"notes": ["Relaxed TbN: space group Fm-3m, 2 atoms in the primitive cell, 14.81 Å³ per atom, 9.69 g/cm³", "Neighbours: Tb has 6 N at 2.46 Å and 12 Tb at 3.47 Å [TbN₆ octahedron]. N has 6 Tb at 2.46 Å.", "Formation energy: −2.022 eV per atom, from hcp Tb (space group P6_3/mmc; taken without spin, though weak 5d moments would lower it by about 20 meV per atom) and N₂ molecules.", "Magnetism: no moments survive from a start with parallel spins. Tb's 4f moment is left out, since its 4f electrons are held in the core.", "Band gap (r²SCAN+rVV10): 0.27 eV, indirect, from Γ to X. The least direct gap is 0.58 eV, at X."]}, "run_times": {"this_calculation": ["Our DFT code, r²SCAN+rVV10 single point, 5 runs (2 atoms): from 5 s (11×11×11 k-mesh) to 6 s (14×14×14 k-mesh) on 4 vCPUs, summing to 27 s.", "Our DFT code, r²SCAN+rVV10 relaxation (2 atoms, 9×9×9 k-mesh, 4 steps): 11 s on 4 vCPUs (Intel Xeon).", "Our DFT code, r²SCAN+rVV10 single point with band energies, 2 runs (2 atoms, 9×9×9 k-mesh): 6 s (bands at 133 k-points) and 7 s (bands at 13 k-points) on 4 vCPUs.", "Together these used 3.4 vCPU-minutes."]}}